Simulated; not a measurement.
{"formula": "MgIn2O4", "space_group": "Fd-3m", "property": "surface energy and band edges", "of": {"face": "(3 1 1)", "terminations": ["In, with 3 O at 0.64 Å beneath it as cut", "3 O, with O at 0.12 Å beneath it as cut"]}, "method": {"name": "r²SCAN on a slab", "program": "dft"}, "notes": ["The cut breaks 13.6 In–O (2.18 Å) and 3.0 Mg–O (2.03 Å) bonds per nm², for the two new faces together.", "The slab's two sides differ, so its energy and stress are their means, and any pair of numbers is in the order of the terminations.", "The slab is bare and stoichiometric. A learned potential (PET-OMat) chose its cut.", "The remaining notes are on the crystal's structure and ground state.", "The gap in r²SCAN is typically 20 to 30% too narrow, by our tests."], "caution": "Some of these results are doubtful; see the notes after them.", "values": {"mean_surface_energy_J_per_m2": null, "ionisation_energy_eV": null, "electron_affinity_eV": null}, "structure": {"origin_choice": 2, "cell": {"a": 8.944}, "sites": [["Mg", "8a", 0.125, 0.125, 0.125], ["In", "16d", 0.5, 0.5, 0.5], ["O", "32e", 0.2561, 0.2561, 0.2561]], "relaxed_in": "r²SCAN", "starting_structure": "a calculated one from the Alexandria database", "slab": {"atoms": 84, "thickness_A": 16.2, "surface_cell": {"a": 6.32, "b": 10.95, "gamma": 106.8}}}, "ground_state": {"method": "r²SCAN", "program": "dft", "energy_above_hull_meV_per_atom": 39, "magnetic_order": "none"}, "notes_on_the_results": {"notes": ["As cut, the slab has an electric field inside, from a polar cut or from charge that passes between its sides, and it wasn't relaxed. Another termination of this face needn't have one. Such a field tilts a slab's levels, and makes its energy depend on its thickness. So its figures are unreliable, and none is given as a value.", "The remaining notes are on the crystal's structure and ground state.", "Another structure of this formula, one from the Materials Project in space group Imma, lies 6 meV per atom below the crystal."], "on_the_method": {"known_error": "None applies, since it gives no value."}}, "run_times": {"this_property": ["The learned potential PET-OMat, first guess at the structure, which DFT may not use (14 atoms): 7 s on 4 vCPUs (Intel Xeon).", "The learned potential PET-OMat, screening and relaxations of candidate slabs, 3 runs (at most 128 atoms): from 58 s (1 face) to 5.5 min (8 faces) on 16 vCPUs (AMD EPYC), summing to 9.0 min.", "r²SCAN relaxation in a fixed cell, 7 runs (cell with vacuum): from 25 s (56 atoms, 6 k-points, 5 steps) to 8.8 min (168 atoms, 12 k-points, 5 steps) on 16 vCPUs (Intel Xeon), summing to 20 min.", "r²SCAN single point, 13 runs: from 20 s (56 atoms, 12 k-points, cell with vacuum) to 9.4 min (168 atoms, 25 k-points, cell with vacuum) on 16 vCPUs, summing to 36 min.", "r²SCAN single point, 5 runs: from 15 s (14 atoms, 96 k-points) to 2.5 min (14 atoms, 1,125 k-points) on 4 vCPUs (Intel Xeon), summing to 4.3 min.", "r²SCAN single point with band energies, 3 runs (cell with vacuum): from 91 s (84 atoms, 12 k-points, bands at 16 k-points) to 15 min (168 atoms, 25 k-points, bands at 14 k-points) on 16 vCPUs (Intel Xeon), summing to 20 min.", "r²SCAN single point with band energies (14 atoms, 4×4×4 k-mesh, bands at 1 k-point): 7 s on 4 vCPUs (Intel Xeon).", "HSE06 single point (14 atoms, 4×4×4 k-mesh): 12 s on 16 vCPUs (AMD EPYC).", "HSE06 single point, 3 runs (4 k-points, cell with vacuum): from 53 s (56 atoms) to 12 min (112 atoms) on 16 vCPUs (Intel Xeon), summing to 16 min.", "Together these used 27 vCPU-hours.", "These runs were for 5 cuts of its faces together."]}}